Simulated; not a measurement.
{"formula": "MgSb3", "space_group": "Pmm2", "property": "relaxed structure and formation energy", "method": {"name": "r²SCAN+rVV10", "program": "dft"}, "notes": ["A learned potential took the relaxation's first steps, and DFT finished it. No distortion of lower symmetry was looked for, except any that an order of spins or orbitals brings, so the crystal may be unstable against one.", "The values with spin–orbit coupling rest on a further run, with no atom moved. All the others leave it out.", "The hull is built from a list of measured and predicted phases of these elements, in the same method. Most of those were relaxed by a learned potential and then loosely by DFT, which in a few left the potential's cell as it was.", "The states at the Fermi level are averaged over about 0.1 eV.", "A label such as Sb1 counts that element's sites, in the structure's order.", "The formation energy is relative to hcp Mg and rhombohedral Sb."], "values": {"formation_energy_eV_per_atom": -0.098, "energy_above_hull_meV_per_atom": 108, "cohesive_energy_eV_per_atom": 2.65, "band_gap_eV": 0.0, "states_at_fermi_level_per_eV_per_atom": 0.3, "unenhanced_sommerfeld_coefficient_mJ_per_K2_per_mol_of_atoms": 0.71, "density_g_per_cm3": 5.76, "volume_Å3_per_atom": 28.09, "magnetic_order": "none", "formation_energy_with_spin_orbit_eV_per_atom": -0.101, "band_gap_with_spin_orbit_eV": 0.0, "states_at_fermi_level_with_spin_orbit_per_eV_per_atom": 0.3, "dimensions_of_bonding": 3, "is_polar": true, "nearest_neighbours_Å": {"Sb–Sb": 2.83, "Mg–Sb": 2.98}, "neighbours": {"Mg": "6 Sb (2 at 2.98, 2 at 3.06 and 2 at 3.13 Å) [octahedron, angles 79 to 99°]", "Sb1": "4 Sb (2 at 2.83 and 2 at 3.37 Å) and 2 Mg at 2.98 Å", "Sb2": "2 Sb at 3.02 Å and 4 Mg (2 at 3.06 and 2 at 3.13 Å)", "Sb3": "6 Sb (2 at 2.83, 2 at 3.02 and 2 at 3.37 Å) [octahedron, uneven bonds, angles 73 to 99°]"}, "shortest_distances_of_other_pairs_Å": {"Mg–Mg": 4.0}, "lowest_mixture_of_other_formulas": [{"formula": "Sb", "share_of_atoms": 0.583}, {"formula": "Mg3Sb2", "space_group": "Ia-3", "share_of_atoms": 0.417, "formation_energy_eV_per_atom": -0.492, "structure_is_from": "the Materials Project"}], "energy_above_that_mixture_meV_per_atom": 108}, "structure": {"cell": {"a": 3.997, "b": 5.958, "c": 4.718}, "sites": [["Mg", "1a", 0, 0, 0], ["Sb", "1b", 0, 0.5, 0.0168], ["Sb", "1c", 0.5, 0, 0.49], ["Sb", "1d", 0.5, 0.5, 0.5926]], "relaxed_in": "r²SCAN+rVV10", "before_relaxation": {"source": "a calculated one from the Alexandria database", "space_group": "Pmm2", "cell": {"a": 4.03, "b": 6.067, "c": 4.728}, "sites": [["Mg", "1a", 0, 0, 0], ["Sb", "1b", 0, 0.5, 0.0102], ["Sb", "1c", 0.5, 0, 0.4952], ["Sb", "1d", 0.5, 0.5, 0.5762]]}}, "notes_on_the_results": {"notes": ["The Mg₃Sb₂ in the mixture lies 7 meV per atom below its usual form, which is in space group P-3m1 (COD 1539534).", "Another structure of this formula, one built by analogy with a form of BaSb₃, in space group C2/m, lies 32 meV per atom above the crystal.", "No lower state came from starting with parallel or opposed spins."], "on_the_method": {"known_error": "On compounds with a large volume per atom in our tests, it missed measured formation enthalpies by 0.06 eV per atom and volumes by 1.7% on average. Its competing phases and elements may have used any of our builds. Put on one zero, their energies agreed within 0.13 meV per atom in nine of ten, but about one magnetic run in fifty ended in another state."}}, "run_times": {"relaxation_and_ground_state": ["The learned potential PET-MAD, first guess at the structure, which DFT may not use (4 atoms): 13 s on 4 vCPUs (AMD EPYC).", "r²SCAN+rVV10 single point, 10 runs: from 6 s (4 atoms, 300 k-points, light settings) to 24 s (8 atoms, 168 k-points, spin-polarised, light settings) on 4 vCPUs (Intel Xeon), summing to 2.5 min.", "r²SCAN+rVV10 single point (8 atoms, 189 k-points, spin-polarised, light settings): 10 s on 16 vCPUs (Intel Xeon).", "r²SCAN+rVV10 relaxation (4 atoms, 336 k-points, 6 steps): 24 s on 4 vCPUs (Intel Xeon).", "r²SCAN+rVV10 relaxation (4 atoms, 1,936 k-points, 7 steps): 42 s on 16 vCPUs (Intel Xeon).", "r²SCAN+rVV10 single point with band energies (4 atoms, 400 k-points, bands at 320 k-points): 4 s on 16 vCPUs (AMD EPYC).", "r²SCAN+rVV10 single point with density of states (4 atoms, 1,620 k-points): 13 s on 16 vCPUs (Intel Xeon).", "r²SCAN+rVV10+SOC single point with density of states (4 atoms, 1,620 k-points): 54 s on 16 vCPUs (Intel Xeon).", "Together these used 45 vCPU-minutes."]}}